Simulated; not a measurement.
{"material": "amorphous Hf₀.₉Zr₀.₁O₂ on Si", "family": "amorphous insulators on silicon, germanium and other cubic channels", "design": {"channel": "Si", "host": "Hf", "guest": "Zr", "share": 0.1, "nitrogen": 0}, "what": "one periodic stack of amorphous Hf₀.₉Zr₀.₁O₂ and Si(001), with two interfaces", "formula": "Hf33Zr4O90Si88", "method": "A stack is periodic, with two abrupt interfaces on Si(001), and has no native oxide, interlayer, hydrogen or fixed charge. The insulator has just enough extra anions to take the electrons of the faces' cut bonds. The insulator was melted and quenched between the faces by the learned potential PET-MAD, with every mass set to 25 u, under restraints that keep the channel whole, its back bonds free of anions, the anions apart and the film unpolarised. Then r²SCAN relaxed it for up to about eight steps at one k-point, with the channel's inner planes held, and lined up the two sides by the potentials at their atoms. The insulator's edges are medians over 6 cells of the glass alone, which PET-MAD quenched and r²SCAN relaxed. They are from PBE0 with 1/ε∞ of exact exchange, in one snapshot of PET-MAD's zero-point and 300 K vibrations. The channel's edges are HSE06's at r²SCAN's lattice, with the valence edge raised as spin–orbit coupling raises r²SCAN's. The code is our DFT code, but for the channel's lattice and spin–orbit shift and the glass's ε∞, which are VASP's.", "check_against_measurements": {"summary": "This method failed its check, against internal photoemission from one group on 12 channels and photoemission from seven groups on silicon. Between channels, a change in the insulator's conduction edge over the channel's valence edge was 0.68 eV off (root mean square), where 0.5 was allowed and predicting no change gives 0.70. A change of insulator was 0.69 eV off for electrons, against 0.64, and 0.87 for holes, against 0.92. Without silica, both were about twice as far off as predicting no change. Against internal photoemission, the conduction edges of insulators other than silica lay 0.5 eV too low on silicon, on average, and 0.5 eV too high on germanium. Barriers for holes were 0.7 eV too high on average, and Al₂O₃'s and HfO₂'s on silicon 0.9 to 2.3 eV too high. Nine of the alloy channels weren't compared, SiGe among them. The channel's gap, which the barrier for electrons subtracts, is unchecked, as are the density, the permittivity and the bonds.", "properties": {}}, "caveats": ["The potential feels no long-range field, and it sets where the ions near the interface end up, and so the interface's dipole. Melting eight pairs again in r²SCAN moved their mean barriers by up to 0.7 eV, and the standard errors leave that out.", "A stack has a gap if r²SCAN gives it over 0.3 eV at its one k-point. The others are averaged in, and the mean is unsound if they are the majority.", "By our own rule, a cell is partly crystallised if its cations' strongest Bragg peak is over half a perfect crystal's. Glassy ones have 0.15 to 0.4 of it, and some lie between.", "The hybrid's gaps of these glasses can miss those of real films by about 2 eV either way. Silica's is 9.9 eV against a measured 8.9 (Afanas'ev and Stesmans, 2000)."], "against_photoemission": "This very pair wasn't compared. In the check's HfO₂ on Si, the insulator's conduction edge over the channel's valence edge is 0.65 eV below the median of 3 series of measurements (whose values span 0.1 eV), and the barrier for holes is 1.12 eV above the median of 6 series of measurements (whose values span 0.6 eV). In the check's Hf₀.₉Si₀.₁O₂ on Si, the insulator's conduction edge over the channel's valence edge is 0.25 eV below one group's measured value, and the barrier for holes is 0.63 eV above one group's measured value. This design may miss by another amount.", "this_stack": {"electron_barrier_ev": 1.704, "hole_barrier_ev": 3.303, "r2scan_gap_at_one_k_point_ev": 1.193}, "mean_of_all_stacks": {"electron_barrier_ev": 1.395, "hole_barrier_ev": 3.613, "percent_with_a_gap": 100.0}, "partly_crystallised": false, "strongest_bragg_peak_of_the_cations": 0.371, "mean_atom_of_the_channel_faces": {"bonds_to_insulator_anions": 2.0, "bonds_to_insulator_cations": 0.0, "bonds_along_the_face": 0.0, "share_with_under_four_bonds": 0.0}, "largest_force_left_ev_angstrom": 0.203, "quench_ps": 14.1, "structure_from_learned_potential": {"lattice_angstrom": [[10.88, 0.0, 0.0], [0.0, 10.88, 0.0], [0.0, 0.0, 29.421]], "sites_fractional": [["Si", 0.0202, 0.016, 0.4581], ["Si", 0.229, 0.2197, 0.4714], ["Si", 0.0166, 0.5239, 0.4616], ["Si", 0.2319, 0.7235, 0.4612], ["Si", 0.5231, 0.0132, 0.4652], ["Si", 0.7339, 0.2171, 0.4633], ["Si", 0.5178, 0.5136, 0.4642], ["Si", 0.7231, 0.7258, 0.4647], ["Si", 0.1276, 0.3705, 0.4216], ["Si", 0.3748, 0.1224, 0.4212], ["Si", 0.131, 0.8724, 0.4152], ["Si", 0.3767, 0.6186, 0.4164], ["Si", 0.6295, 0.3715, 0.4196], ["Si", 0.8759, 0.1222, 0.4141], ["Si", 0.624, 0.8716, 0.4173], ["Si", 0.871, 0.6265, 0.4172], ["Si", 0.0015, 0.253, 0.371], ["Si", 0.2544, 0.0009, 0.3706], ["Si", 0.9976, 0.7515, 0.3703], ["Si", 0.2493, 0.494, 0.3713], ["Si", 0.4977, 0.2506, 0.3727], ["Si", 0.7495, 0.9954, 0.3698], ["Si", 0.4977, 0.7492, 0.3704], ["Si", 0.75, 0.4972, 0.3709], ["Si", 0.125, 0.125, 0.3236], ["Si", 0.375, 0.375, 0.3236], ["Si", 0.125, 0.625, 0.3236], ["Si", 0.375, 0.875, 0.3236], ["Si", 0.625, 0.125, 0.3236], ["Si", 0.875, 0.375, 0.3236], ["Si", 0.625, 0.625, 0.3236], ["Si", 0.875, 0.875, 0.3236], ["Si", 0.0, 0.0, 0.2773], ["Si", 0.25, 0.25, 0.2773], ["Si", 0.0, 0.5, 0.2773], ["Si", 0.25, 0.75, 0.2773], ["Si", 0.5, 0.0, 0.2773], ["Si", 0.75, 0.25, 0.2773], ["Si", 0.5, 0.5, 0.2773], ["Si", 0.75, 0.75, 0.2773], ["Si", 0.125, 0.375, 0.2311], ["Si", 0.375, 0.125, 0.2311], ["Si", 0.125, 0.875, 0.2311], ["Si", 0.375, 0.625, 0.2311], ["Si", 0.625, 0.375, 0.2311], ["Si", 0.875, 0.125, 0.2311], ["Si", 0.625, 0.875, 0.2311], ["Si", 0.875, 0.625, 0.2311], ["Si", 0.0, 0.25, 0.1849], ["Si", 0.25, 0.0, 0.1849], ["Si", 0.0, 0.75, 0.1849], ["Si", 0.25, 0.5, 0.1849], ["Si", 0.5, 0.25, 0.1849], ["Si", 0.75, 0.0, 0.1849], ["Si", 0.5, 0.75, 0.1849], ["Si", 0.75, 0.5, 0.1849], ["Si", 0.125, 0.125, 0.1387], ["Si", 0.375, 0.375, 0.1387], ["Si", 0.125, 0.625, 0.1387], ["Si", 0.375, 0.875, 0.1387], ["Si", 0.625, 0.125, 0.1387], ["Si", 0.875, 0.375, 0.1387], ["Si", 0.625, 0.625, 0.1387], ["Si", 0.875, 0.875, 0.1387], ["Si", 0.9983, 0.0018, 0.0922], ["Si", 0.2513, 0.2485, 0.0932], ["Si", 0.0004, 0.4988, 0.0923], ["Si", 0.2503, 0.7521, 0.0909], ["Si", 0.5008, 0.9961, 0.0893], ["Si", 0.7534, 0.2467, 0.0906], ["Si", 0.5022, 0.4996, 0.093], ["Si", 0.744, 0.7519, 0.0909], ["Si", 0.1231, 0.3691, 0.0473], ["Si", 0.3729, 0.1243, 0.0455], ["Si", 0.1258, 0.8824, 0.0455], ["Si", 0.3745, 0.6207, 0.0463], ["Si", 0.6286, 0.3753, 0.0463], ["Si", 0.8754, 0.1202, 0.042], ["Si", 0.6167, 0.8672, 0.0385], ["Si", 0.8747, 0.6249, 0.0474], ["Si", 0.023, 0.2318, 0.9979], ["Si", 0.2301, 0.0242, 0.9969], ["Si", 0.9796, 0.7713, 0.0041], ["Si", 0.2644, 0.4769, 0.0029], ["Si", 0.4792, 0.2726, 0.0028], ["Si", 0.7659, 0.9752, 0.9949], ["Si", 0.5116, 0.7065, 0.9922], ["Si", 0.741, 0.5136, 0.9999], ["O", 0.1253, 0.6236, 0.4774], ["O", 0.4906, 0.7455, 0.5832], ["O", 0.1288, 0.4545, 0.7926], ["O", 0.52, 0.1077, 0.8744], ["O", 0.0565, 0.2648, 0.6499], ["O", 0.864, 0.9455, 0.866], ["Zr", 0.9686, 0.8378, 0.7429], ["Hf", 0.6584, 0.5947, 0.9044], ["O", 0.2907, 0.2761, 0.6177], ["O", 0.6271, 0.1178, 0.4771], ["O", 0.2297, 0.5284, 0.9529], ["O", 0.128, 0.2013, 0.8187], ["Hf", 0.002, 0.2972, 0.7774], ["Hf", 0.4998, 0.2857, 0.8899], ["O", 0.6621, 0.9911, 0.8246], ["O", 0.8041, 0.2515, 0.5102], ["O", 0.3311, 0.3746, 0.744], ["Hf", 0.6342, 0.3967, 0.6258], ["O", 0.6992, 0.2712, 0.8767], ["O", 0.9957, 0.875, 0.6305], ["O", 0.4696, 0.4952, 0.6166], ["O", 0.0871, 0.9182, 0.8953], ["O", 0.8956, 0.2347, 0.7167], ["O", 0.7499, 0.754, 0.8923], ["O", 0.0266, 0.7147, 0.9568], ["O", 0.3515, 0.5273, 0.8331], ["O", 0.7497, 0.4906, 0.6771], ["O", 0.5748, 0.6512, 0.8451], ["O", 0.1261, 0.1278, 0.9812], ["O", 0.8936, 0.146, 0.8015], ["Hf", 0.1792, 0.8653, 0.6559], ["Hf", 0.4858, 0.8844, 0.7141], ["Hf", 0.9122, 0.3852, 0.6741], ["Hf", 0.7274, 0.0798, 0.8829], ["O", 0.2701, 0.5267, 0.6746], ["Hf", 0.0681, 0.5212, 0.5652], ["O", 0.2658, 0.7641, 0.6069], ["O", 0.7613, 0.7694, 0.5156], ["Hf", 0.9022, 0.2462, 0.5655], ["O", 0.7819, 0.6502, 0.7893], ["O", 0.1172, 0.9523, 0.7168], ["Hf", 0.3606, 0.8747, 0.5568], ["O", 0.5008, 0.3377, 0.8177], ["Hf", 0.7041, 0.7964, 0.8221], ["O", 0.769, 0.4961, 0.8608], ["O", 0.5946, 0.494, 0.7536], ["Hf", 0.3917, 0.6541, 0.6414], ["O", 0.3569, 0.0509, 0.5889], ["Hf", 0.2767, 0.8898, 0.8911], ["O", 0.8776, 0.0022, 0.7074], ["O", 0.0139, 0.7041, 0.5701], ["Zr", 0.6854, 0.63, 0.7224], ["Hf", 0.2287, 0.3292, 0.684], ["O", 0.9803, 0.0861, 0.5778], ["Hf", 0.4537, 0.1482, 0.6373], ["O", 0.9726, 0.3836, 0.8491], ["Hf", 0.2097, 0.0483, 0.7739], ["O", 0.7782, 0.4766, 0.9471], ["O", 0.7695, 0.7434, 0.6095], ["Hf", 0.29, 0.3555, 0.814], ["O", 0.7147, 0.0236, 0.9464], ["O", 0.6149, 0.6225, 0.4837], ["O", 0.9519, 0.9392, 0.498], ["O", 0.9625, 0.4849, 0.511], ["Hf", 0.9379, 0.8015, 0.9053], ["O", 0.5689, 0.7822, 0.7696], ["O", 0.3553, 0.1823, 0.695], ["Hf", 0.0054, 0.8908, 0.5594], ["Hf", 0.4719, 0.0229, 0.8153], ["O", 0.6929, 0.5093, 0.5766], ["Hf", 0.4902, 0.2544, 0.7419], ["O", 0.6408, 0.6228, 0.982], ["O", 0.2799, 0.2465, 0.5242], ["O", 0.4422, 0.8658, 0.8499], ["O", 0.4594, 0.6935, 0.9402], ["O", 0.0885, 0.7194, 0.6878], ["Hf", 0.0195, 0.0568, 0.8523], ["O", 0.98, 0.6706, 0.8652], ["O", 0.0309, 0.6735, 0.7708], ["Zr", 0.6788, 0.4084, 0.8033], ["O", 0.3077, 0.6711, 0.7609], ["Hf", 0.3488, 0.5481, 0.9031], ["O", 0.4582, 0.451, 0.5088], ["O", 0.1631, 0.052, 0.6421], ["O", 0.8136, 0.8886, 0.7757], ["O", 0.2955, 0.9583, 0.9536], ["O", 0.3631, 0.1707, 0.7897], ["Zr", 0.767, 0.0779, 0.7578], ["Hf", 0.9241, 0.7014, 0.6391], ["O", 0.115, 0.1202, 0.482], ["O", 0.0554, 0.9519, 0.7967], ["O", 0.1724, 0.9536, 0.5563], ["O", 0.2915, 0.7759, 0.507], ["O", 0.9775, 0.5189, 0.6268], ["Hf", 0.6594, 0.6806, 0.5633], ["O", 0.1304, 0.1919, 0.7325], ["Hf", 0.4094, 0.7003, 0.8149], ["O", 0.5638, 0.2807, 0.678], ["O", 0.0654, 0.3175, 0.5635], ["O", 0.4758, 0.9509, 0.5116], ["O", 0.2582, 0.0144, 0.8429], ["O", 0.0664, 0.4247, 0.7126], ["Hf", 0.179, 0.1429, 0.5812], ["O", 0.2844, 0.7112, 0.8739], ["O", 0.2458, 0.5076, 0.5689], ["O", 0.5303, 0.2318, 0.9542], ["Hf", 0.8664, 0.3456, 0.9009], ["O", 0.3731, 0.376, 0.993], ["O", 0.8096, 0.3027, 0.6207], ["Hf", 0.0212, 0.1044, 0.6854], ["O", 0.5235, 0.9937, 0.6619], ["O", 0.3385, 0.81, 0.6844], ["Hf", 0.3804, 0.3852, 0.5645], ["O", 0.9662, 0.3138, 0.9579], ["O", 0.8746, 0.8708, 0.9801], ["Hf", 0.9438, 0.5561, 0.8161], ["O", 0.5461, 0.7024, 0.6833], ["O", 0.5201, 0.4703, 0.9093], ["O", 0.3573, 0.9361, 0.7634], ["O", 0.5612, 0.053, 0.7495], ["O", 0.8591, 0.4236, 0.7732], ["O", 0.323, 0.3437, 0.8836], ["O", 0.8451, 0.7254, 0.7018], ["Hf", 0.1696, 0.586, 0.7338], ["O", 0.6738, 0.2475, 0.7677], ["O", 0.5303, 0.2717, 0.5893], ["O", 0.9011, 0.1605, 0.8927]]}, "structure_after_r2scan": {"lattice_angstrom": [[10.88, 0.0, 0.0], [0.0, 10.88, 0.0], [0.0, 0.0, 29.421]], "sites_fractional": [["Si", 0.0186, 0.0167, 0.4571], ["Si", 0.2273, 0.2216, 0.4693], ["Si", 0.016, 0.5246, 0.4614], ["Si", 0.2313, 0.7242, 0.4608], ["Si", 0.5237, 0.0151, 0.4636], ["Si", 0.7332, 0.2183, 0.4599], ["Si", 0.5182, 0.5152, 0.462], ["Si", 0.7222, 0.7271, 0.4629], ["Si", 0.1265, 0.3722, 0.4211], ["Si", 0.3737, 0.123, 0.4206], ["Si", 0.1297, 0.8723, 0.4152], ["Si", 0.3752, 0.6198, 0.4159], ["Si", 0.6288, 0.3728, 0.4182], ["Si", 0.8752, 0.1213, 0.4126], ["Si", 0.6231, 0.8726, 0.4164], ["Si", 0.8714, 0.6273, 0.4169], ["Si", 0.0017, 0.2528, 0.3703], ["Si", 0.2538, 0.0003, 0.3703], ["Si", 0.9979, 0.7516, 0.3699], ["Si", 0.2487, 0.4947, 0.3707], ["Si", 0.4973, 0.2503, 0.3718], ["Si", 0.7488, 0.9948, 0.3688], ["Si", 0.4974, 0.7491, 0.3698], ["Si", 0.7506, 0.498, 0.3702], ["Si", 0.125, 0.125, 0.3236], ["Si", 0.375, 0.375, 0.3236], ["Si", 0.125, 0.625, 0.3236], ["Si", 0.375, 0.875, 0.3236], ["Si", 0.625, 0.125, 0.3236], ["Si", 0.875, 0.375, 0.3236], ["Si", 0.625, 0.625, 0.3236], ["Si", 0.875, 0.875, 0.3236], ["Si", 0.0, 0.0, 0.2773], ["Si", 0.25, 0.25, 0.2773], ["Si", 0.0, 0.5, 0.2773], ["Si", 0.25, 0.75, 0.2773], ["Si", 0.5, 0.0, 0.2773], ["Si", 0.75, 0.25, 0.2773], ["Si", 0.5, 0.5, 0.2773], ["Si", 0.75, 0.75, 0.2773], ["Si", 0.125, 0.375, 0.2311], ["Si", 0.375, 0.125, 0.2311], ["Si", 0.125, 0.875, 0.2311], ["Si", 0.375, 0.625, 0.2311], ["Si", 0.625, 0.375, 0.2311], ["Si", 0.875, 0.125, 0.2311], ["Si", 0.625, 0.875, 0.2311], ["Si", 0.875, 0.625, 0.2311], ["Si", 0.0, 0.25, 0.1849], ["Si", 0.25, 0.0, 0.1849], ["Si", 0.0, 0.75, 0.1849], ["Si", 0.25, 0.5, 0.1849], ["Si", 0.5, 0.25, 0.1849], ["Si", 0.75, 0.0, 0.1849], ["Si", 0.5, 0.75, 0.1849], ["Si", 0.75, 0.5, 0.1849], ["Si", 0.125, 0.125, 0.1387], ["Si", 0.375, 0.375, 0.1387], ["Si", 0.125, 0.625, 0.1387], ["Si", 0.375, 0.875, 0.1387], ["Si", 0.625, 0.125, 0.1387], ["Si", 0.875, 0.375, 0.1387], ["Si", 0.625, 0.625, 0.1387], ["Si", 0.875, 0.875, 0.1387], ["Si", 0.9981, 0.0011, 0.0923], ["Si", 0.2502, 0.2512, 0.0937], ["Si", 0.9989, 0.5018, 0.0926], ["Si", 0.2484, 0.7538, 0.091], ["Si", 0.499, 0.999, 0.0903], ["Si", 0.7515, 0.2488, 0.0913], ["Si", 0.5011, 0.5009, 0.0935], ["Si", 0.7438, 0.7539, 0.0908], ["Si", 0.1227, 0.374, 0.0482], ["Si", 0.3733, 0.1285, 0.0463], ["Si", 0.1248, 0.883, 0.044], ["Si", 0.3747, 0.6238, 0.047], ["Si", 0.626, 0.3772, 0.0465], ["Si", 0.8741, 0.1224, 0.0439], ["Si", 0.6175, 0.8756, 0.0394], ["Si", 0.8763, 0.6297, 0.0466], ["Si", 0.0195, 0.2351, 0.0014], ["Si", 0.2276, 0.0336, 0.9988], ["Si", 0.9773, 0.7759, 0.001], ["Si", 0.2666, 0.4785, 0.0041], ["Si", 0.4782, 0.275, 0.0025], ["Si", 0.7658, 0.9842, 0.9953], ["Si", 0.5124, 0.7179, 0.9958], ["Si", 0.7352, 0.5212, 0.0026], ["O", 0.1265, 0.6221, 0.4787], ["O", 0.4895, 0.747, 0.581], ["O", 0.1155, 0.4496, 0.7926], ["O", 0.5291, 0.116, 0.8712], ["O", 0.0619, 0.2589, 0.6461], ["O", 0.8661, 0.9695, 0.8701], ["Zr", 0.9755, 0.836, 0.7472], ["Hf", 0.6559, 0.5987, 0.906], ["O", 0.293, 0.279, 0.6152], ["O", 0.6275, 0.12, 0.4756], ["O", 0.2312, 0.5384, 0.9547], ["O", 0.1341, 0.2061, 0.8156], ["Hf", 0.0075, 0.2944, 0.7696], ["Hf", 0.4951, 0.2919, 0.8903], ["O", 0.6824, 0.01, 0.8233], ["O", 0.807, 0.2561, 0.5058], ["O", 0.3144, 0.3957, 0.7445], ["Hf", 0.6371, 0.3971, 0.6219], ["O", 0.6965, 0.2915, 0.8743], ["O", 0.9979, 0.8821, 0.6318], ["O", 0.471, 0.4917, 0.6145], ["O", 0.0889, 0.9362, 0.8929], ["O", 0.8966, 0.2355, 0.7117], ["O", 0.7384, 0.7615, 0.8887], ["O", 0.0199, 0.7249, 0.9518], ["O", 0.3273, 0.5342, 0.8418], ["O", 0.7548, 0.4822, 0.6742], ["O", 0.5692, 0.6291, 0.8435], ["O", 0.1224, 0.1344, 0.9821], ["O", 0.9041, 0.1467, 0.7974], ["Hf", 0.1832, 0.8606, 0.6577], ["Hf", 0.4918, 0.8715, 0.7098], ["Hf", 0.914, 0.3811, 0.6669], ["Hf", 0.7265, 0.0993, 0.8832], ["O", 0.2645, 0.5238, 0.6714], ["Hf", 0.073, 0.5317, 0.5634], ["O", 0.2657, 0.7718, 0.6053], ["O", 0.7607, 0.7725, 0.5135], ["Hf", 0.9098, 0.2515, 0.5595], ["O", 0.7628, 0.6217, 0.7878], ["O", 0.1234, 0.9509, 0.717], ["Hf", 0.3605, 0.8811, 0.5553], ["O", 0.494, 0.364, 0.8203], ["Hf", 0.6849, 0.7921, 0.8188], ["O", 0.7725, 0.5078, 0.8641], ["O", 0.5911, 0.4681, 0.7474], ["Hf", 0.3911, 0.6523, 0.6366], ["O", 0.3588, 0.0593, 0.586], ["Hf", 0.267, 0.915, 0.892], ["O", 0.8859, 0.9951, 0.7116], ["O", 0.0189, 0.712, 0.5703], ["Zr", 0.6837, 0.6217, 0.7207], ["Hf", 0.2256, 0.3331, 0.6804], ["O", 0.9831, 0.0917, 0.5768], ["Hf", 0.4539, 0.1549, 0.6362], ["O", 0.9998, 0.4408, 0.8705], ["Hf", 0.2214, 0.0505, 0.7715], ["O", 0.7707, 0.4848, 0.9495], ["O", 0.7742, 0.7516, 0.6082], ["Hf", 0.2862, 0.3574, 0.8169], ["O", 0.7194, 0.0395, 0.947], ["O", 0.6146, 0.6244, 0.4811], ["O", 0.9519, 0.943, 0.4983], ["O", 0.9612, 0.4872, 0.5111], ["Hf", 0.9275, 0.8174, 0.9023], ["O", 0.5704, 0.7469, 0.7612], ["O", 0.362, 0.2082, 0.6933], ["Hf", 0.0081, 0.8983, 0.5595], ["Hf", 0.4914, 0.0349, 0.809], ["O", 0.6934, 0.5174, 0.5748], ["Hf", 0.4913, 0.2985, 0.739], ["O", 0.6376, 0.6314, 0.9834], ["O", 0.2793, 0.2491, 0.5218], ["O", 0.5032, 0.8584, 0.8326], ["O", 0.4597, 0.7141, 0.943], ["O", 0.0877, 0.7178, 0.6876], ["Hf", 0.0113, 0.0745, 0.8492], ["O", 0.9663, 0.7085, 0.8547], ["O", 0.0283, 0.664, 0.7689], ["Zr", 0.6763, 0.4193, 0.808], ["O", 0.3013, 0.6681, 0.7628], ["Hf", 0.3507, 0.5816, 0.9083], ["O", 0.4587, 0.453, 0.5069], ["O", 0.1717, 0.0487, 0.6415], ["O", 0.8196, 0.8712, 0.7802], ["O", 0.2959, 0.9763, 0.9542], ["O", 0.3777, 0.1823, 0.7836], ["Zr", 0.7641, 0.0715, 0.759], ["Hf", 0.9256, 0.7066, 0.6401], ["O", 0.1115, 0.1243, 0.4798], ["O", 0.0697, 0.9557, 0.7979], ["O", 0.1742, 0.9598, 0.5534], ["O", 0.292, 0.7794, 0.506], ["O", 0.9816, 0.5241, 0.6249], ["Hf", 0.662, 0.689, 0.5627], ["O", 0.134, 0.1864, 0.7283], ["Hf", 0.4111, 0.6954, 0.8138], ["O", 0.5725, 0.2831, 0.6752], ["O", 0.0711, 0.3251, 0.5616], ["O", 0.4788, 0.9522, 0.5103], ["O", 0.2995, 0.0124, 0.8383], ["O", 0.0596, 0.4207, 0.7107], ["Hf", 0.1819, 0.1462, 0.581], ["O", 0.3083, 0.7453, 0.8727], ["O", 0.2515, 0.5156, 0.5688], ["O", 0.5311, 0.2346, 0.9539], ["Hf", 0.8714, 0.3654, 0.905], ["O", 0.3693, 0.3746, 0.9912], ["O", 0.813, 0.3035, 0.6137], ["Hf", 0.023, 0.0959, 0.6825], ["O", 0.5083, 0.9931, 0.6595], ["O", 0.3381, 0.7921, 0.6844], ["Hf", 0.3813, 0.3869, 0.5621], ["O", 0.9544, 0.3174, 0.9632], ["O", 0.8706, 0.8771, 0.9795], ["Hf", 0.9475, 0.5544, 0.82], ["O", 0.5496, 0.6928, 0.676], ["O", 0.5074, 0.4811, 0.9124], ["O", 0.3674, 0.9445, 0.7564], ["O", 0.5926, 0.0016, 0.7464], ["O", 0.8613, 0.4002, 0.7871], ["O", 0.3176, 0.3056, 0.8803], ["O", 0.8413, 0.7203, 0.7016], ["Hf", 0.17, 0.5763, 0.7341], ["O", 0.6501, 0.2328, 0.7711], ["O", 0.5321, 0.2721, 0.5866], ["O", 0.9022, 0.1875, 0.8879]]}, "definitions": "The barrier for holes is the channel's valence edge less the insulator's, and that for electrons is the insulator's conduction edge less the channel's. By our own rule, the glass's valence edge passes over one filled level for every 20 anions, which in oxides usually puts it 0.2 to 0.7 eV under the highest, and with nitrogen can put it further. Its conduction edge passes over up to as many empty levels that are spread over fewer than ten atoms.", "run_times": ["r²SCAN and HSE06 on the channel's crystal in our DFT code (8 atoms): 26 s on 16 vCPUs (Intel Xeon).", "melt, quench and vibrations of the glass with PET-MAD, 6 runs (99 atoms): 1,699 to 2,197 s each on 4 vCPUs (AMD EPYC).", "r²SCAN relaxation of the glass in our DFT code, 6 runs (99 atoms): 256 to 1,039 s each on 16 vCPUs (AMD EPYC, Intel Xeon).", "levels of the glass in our DFT code, once with HSE06 and twice with dielectric-dependent PBE0, 6 runs (99 atoms): 452 to 1,726 s each on 16 vCPUs (AMD EPYC, Intel Xeon).", "melt and quench of the insulator on the channel with PET-MAD, 10 runs (215 atoms): 509 to 4,588 s each on 16 vCPUs (AMD EPYC, Intel Xeon).", "r²SCAN relaxation of the stack in our DFT code, 10 runs (215 atoms): 148 to 418 s each on 16 vCPUs (AMD EPYC, Intel Xeon)."]}